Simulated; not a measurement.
{"film": "amorphous Ga–Zn oxide (Ga:Zn = 5:1)", "defect": "none", "method": "Plane-wave PAW DFT in VASP 6.6.1, with the potentials In_d, Ga_d_GW, Zn, O and H, at 450 eV, in a periodic amorphous cell of about 72 metal atoms, made self-consistent at the one k-point (¼, ¼, ¼). Each run begins with a rough one in PBEsol, which in a charged cell gives a BRMIX warning, as it starts from neutral atoms. Every run is a single point at a structure that r²SCAN relaxed in our DFT code, in a cell that a learned potential had quenched. The O K edge is the absorption of X-rays by one O's 1s electron, in the dipole approximation, as the mean of three polarisations. The cell is made self-consistent, without spin, with a whole 1s electron or half of one taken from that O and from the cell, in the meta-GGA r²SCAN or LAK. With that density held, the empty levels are found at four special k-points. A line's energy is its level, plus the cost in total energy of the whole hole in the same functional, plus one constant for each method, which puts crystalline ZnO's highest peak at 537.6 eV, the median of seven published spectra, which span 1.1 eV. Lines are Gaussians, 1 eV wide at half height, and there are no vibrations or excitations of a second electron. Everything is for 528 to 548 eV. The edge is where the cross-section first reaches 0.25 Mb, the mean energy is weighted by it, and a peak is a maximum that stands out by 3% of the highest. An initial-state shift is the depth of r²SCAN's 1s level with no hole, less the mean in the perfect cell. The O were drawn at random. In, Ga and Zn count as bonded to O within 2.65, 2.35 and 2.5 Å, and to H within 2.45, 2.2 and 2.25, and H to O within 1.3.", "film's_making": "The film is modelled by 8 cubic, periodic and stoichiometric cells of 174 atoms, with no surface and no hydrogen of their own. A learned potential cooled each from a melt, at 10 K/ps from 1,900 to 700 K, at no pressure. r²SCAN relaxed the cells to zero pressure, though a cube keeps a shear stress of about 1 GPa, and aged them: it put a vacancy (neutral, and +2) or a proton at each O, or a hydride beside each metal atom, relaxed, undid that and relaxed again, and kept any form that was over 0.04 eV lower with no O–O or metal–metal bond. A wider search can still find lower ones. A sputtered or ALD film isn't made so, and its structure may differ.", "known_errors": "At three sites in r²SCAN with a whole hole, a 3×3×3 mesh in place of the four k-points changed the cross-section by 1% on average, and moved the edge and peaks by at most 0.1 eV, though a faint peak can come or go. No larger cell was tried, and no second code has repeated a spectrum.", "lab_check": "Six measured peaks of crystalline β-Ga₂O₃, In₂O₃ and Mg(OH)₂ were compared with our nearest ones. On the scale that we had fixed beforehand, from the highest peaks of ZnO and MgO, r²SCAN's with a whole hole were 1.0 eV off on average, or 30% of the peaks' spacing, which misses our bar of 15%. That matched different peaks of MgO, so after seeing the spectra we set the scale here on ZnO alone. On it the miss is 0.5 eV (15%) with a whole hole in either functional, which is no fresh test. Half a hole does as well on the oxides, but gives no separate first peak in the hydroxide. The heights weren't checked, and we found no measured spectrum of a film like these or of a defect.", "series": "O K edges: perfect cells of amorphous Ga–Zn oxide (Ga:Zn = 5:1)", "cell": {"name": "cell 2", "atoms": "Ga60 Zn12 O102", "side_Å": 12.89, "film's_density_g/cm³": 5.2}, "atoms": [{"O": "atom 72", "neighbours_(and_how_many_O_each_metal_has)": "Ga at 1.84 Å (5 O), Ga at 1.85 Å (4 O), Ga at 1.94 Å (5 O), Ga at 2.30 Å (5 O)", "initial-state_shift_in_r²SCAN_eV": -0.12, "cross-section_in_Mb_at_every_0.5_eV_from_528_eV": {"r²SCAN, whole hole": "0.00 0.00 0.00 0.00 0.00 0.00 0.00 0.01 0.03 0.08 0.21 0.42 0.72 1.05 1.15 0.93 0.69 0.58 0.58 0.59 0.67 0.79 0.93 1.01 0.95 0.81 0.69 0.67 0.66 0.62 0.65 0.64 0.52 0.41 0.37 0.40 0.44 0.44 0.44 0.42 0.38"}, "peaks_in_eV_(and_Mb)": {"r²SCAN, whole hole": "534.9 (1.16), 539.5 (1.01), 543.2 (0.66), 546.1 (0.44)", "r²SCAN, half a hole": "535.1 (1.05), 539.7 (1.18), 543.3 (0.87), 546.8 (0.57)", "LAK, whole hole": "534.8 (1.09), 539.5 (0.96), 545.9 (0.44)"}, "edge_eV": {"r²SCAN, whole hole": 533.11, "r²SCAN, half a hole": 533.19, "LAK, whole hole": 533.07}, "mean_energy_eV": {"r²SCAN, whole hole": 539.67, "r²SCAN, half a hole": 540.17, "LAK, whole hole": 539.68}}, {"O": "atom 110", "neighbours_(and_how_many_O_each_metal_has)": "Ga at 1.85 Å (4 O), Ga at 1.87 Å (5 O), Zn at 2.08 Å (4 O)", "initial-state_shift_in_r²SCAN_eV": 0.07, "cross-section_in_Mb_at_every_0.5_eV_from_528_eV": {"r²SCAN, whole hole": "0.00 0.00 0.00 0.00 0.00 0.00 0.00 0.01 0.05 0.16 0.43 0.84 1.20 1.27 1.05 0.85 0.81 0.91 1.02 1.08 1.03 0.81 0.67 0.61 0.55 0.44 0.38 0.34 0.31 0.30 0.30 0.30 0.30 0.30 0.30 0.31 0.30 0.30 0.33 0.36 0.36"}, "peaks_in_eV_(and_Mb)": {"r²SCAN, whole hole": "534.3 (1.29), 537.6 (1.09)", "r²SCAN, half a hole": "534.6 (1.11), 537.7 (1.36)", "LAK, whole hole": "534.3 (1.24), 537.5 (1.04)"}, "edge_eV": {"r²SCAN, whole hole": 532.72, "r²SCAN, half a hole": 532.75, "LAK, whole hole": 532.66}, "mean_energy_eV": {"r²SCAN, whole hole": 538.41, "r²SCAN, half a hole": 538.85, "LAK, whole hole": 538.4}}, {"O": "atom 127", "neighbours_(and_how_many_O_each_metal_has)": "Ga at 1.84 Å (4 O), Ga at 1.87 Å (4 O), Ga at 1.93 Å (5 O)", "initial-state_shift_in_r²SCAN_eV": 0.09, "cross-section_in_Mb_at_every_0.5_eV_from_528_eV": {"r²SCAN, whole hole": "0.00 0.00 0.00 0.00 0.00 0.00 0.00 0.01 0.04 0.13 0.36 0.69 0.92 1.01 1.04 1.07 1.03 0.91 0.75 0.61 0.58 0.59 0.58 0.57 0.64 0.80 0.84 0.68 0.50 0.42 0.38 0.38 0.42 0.44 0.41 0.41 0.39 0.35 0.34 0.40 0.44"}, "peaks_in_eV_(and_Mb)": {"r²SCAN, whole hole": "535.5 (1.07), 540.8 (0.85), 544.4 (0.44)", "r²SCAN, half a hole": "535.9 (1.21), 541.0 (1.01), 544.1 (0.53)", "LAK, whole hole": "535.2 (1.09), 540.8 (0.78), 544.3 (0.43)"}, "edge_eV": {"r²SCAN, whole hole": 532.8, "r²SCAN, half a hole": 532.82, "LAK, whole hole": 532.73}, "mean_energy_eV": {"r²SCAN, whole hole": 539.12, "r²SCAN, half a hole": 539.56, "LAK, whole hole": 539.07}}, {"O": "atom 108", "neighbours_(and_how_many_O_each_metal_has)": "Ga at 1.79 Å (4 O), Ga at 1.88 Å (4 O), Ga at 1.91 Å (5 O)", "initial-state_shift_in_r²SCAN_eV": 0.72, "cross-section_in_Mb_at_every_0.5_eV_from_528_eV": {"r²SCAN, whole hole": "0.00 0.00 0.00 0.00 0.00 0.00 0.00 0.00 0.01 0.05 0.13 0.34 0.75 1.29 1.52 1.27 1.04 0.97 0.96 0.90 0.86 0.75 0.62 0.59 0.61 0.58 0.46 0.37 0.34 0.35 0.37 0.38 0.36 0.31 0.29 0.30 0.32 0.39 0.46 0.45 0.43"}, "peaks_in_eV_(and_Mb)": {"r²SCAN, whole hole": "534.9 (1.52)", "r²SCAN, half a hole": "535.5 (1.33), 539.9 (0.90)", "LAK, whole hole": "534.8 (1.45)"}, "edge_eV": {"r²SCAN, whole hole": 533.33, "r²SCAN, half a hole": 533.51, "LAK, whole hole": 533.23}, "mean_energy_eV": {"r²SCAN, whole hole": 538.88, "r²SCAN, half a hole": 539.37, "LAK, whole hole": 538.83}}, {"O": "atom 138", "neighbours_(and_how_many_O_each_metal_has)": "Ga at 1.81 Å (4 O), Ga at 1.85 Å (4 O), Zn at 1.99 Å (4 O)", "initial-state_shift_in_r²SCAN_eV": 0.17, "cross-section_in_Mb_at_every_0.5_eV_from_528_eV": {"r²SCAN, whole hole": "0.00 0.00 0.00 0.00 0.00 0.00 0.00 0.03 0.12 0.23 0.38 0.66 0.99 1.08 0.96 0.88 0.88 0.95 1.00 0.89 0.74 0.70 0.73 0.73 0.61 0.48 0.43 0.46 0.48 0.48 0.48 0.45 0.40 0.36 0.32 0.30 0.32 0.33 0.32 0.34 0.37"}, "peaks_in_eV_(and_Mb)": {"r²SCAN, whole hole": "534.4 (1.08), 536.9 (1.00), 539.2 (0.75), 542.8 (0.49)", "r²SCAN, half a hole": "534.7 (0.90), 537.0 (1.13), 539.2 (1.07), 542.6 (0.63)", "LAK, whole hole": "534.2 (1.03), 536.9 (0.98), 539.3 (0.72), 542.8 (0.47)"}, "edge_eV": {"r²SCAN, whole hole": 532.6, "r²SCAN, half a hole": 532.7, "LAK, whole hole": 532.49}, "mean_energy_eV": {"r²SCAN, whole hole": 538.78, "r²SCAN, half a hole": 539.28, "LAK, whole hole": 538.75}}, {"O": "atom 157", "neighbours_(and_how_many_O_each_metal_has)": "Ga at 1.82 Å (4 O), Ga at 1.85 Å (4 O), Zn at 2.05 Å (5 O)", "initial-state_shift_in_r²SCAN_eV": -0.07, "cross-section_in_Mb_at_every_0.5_eV_from_528_eV": {"r²SCAN, whole hole": "0.00 0.00 0.00 0.00 0.00 0.00 0.00 0.03 0.10 0.20 0.37 0.56 0.76 0.96 1.06 1.09 1.17 1.34 1.30 1.06 0.83 0.65 0.57 0.56 0.50 0.46 0.44 0.40 0.34 0.32 0.34 0.40 0.41 0.36 0.31 0.29 0.28 0.27 0.28 0.29 0.28"}, "peaks_in_eV_(and_Mb)": {"r²SCAN, whole hole": "536.7 (1.36), 543.8 (0.42)", "r²SCAN, half a hole": "536.9 (1.55), 543.5 (0.55)", "LAK, whole hole": "536.6 (1.37), 543.9 (0.40)"}, "edge_eV": {"r²SCAN, whole hole": 532.66, "r²SCAN, half a hole": 532.83, "LAK, whole hole": 532.61}, "mean_energy_eV": {"r²SCAN, whole hole": 538.49, "r²SCAN, half a hole": 539.01, "LAK, whole hole": 538.45}}, {"O": "atom 104", "neighbours_(and_how_many_O_each_metal_has)": "Ga at 1.77 Å (4 O), Ga at 1.79 Å (4 O)", "initial-state_shift_in_r²SCAN_eV": -0.91, "cross-section_in_Mb_at_every_0.5_eV_from_528_eV": {"r²SCAN, whole hole": "0.00 0.00 0.00 0.00 0.00 0.03 0.11 0.23 0.37 0.56 0.73 0.87 0.96 0.85 0.75 0.78 0.79 0.80 0.79 0.74 0.71 0.68 0.63 0.55 0.48 0.44 0.40 0.41 0.46 0.45 0.42 0.37 0.31 0.27 0.29 0.32 0.35 0.36 0.35 0.35 0.36"}, "peaks_in_eV_(and_Mb)": {"r²SCAN, whole hole": "534.0 (0.96), 536.6 (0.80), 542.2 (0.47)", "r²SCAN, half a hole": "536.2 (0.94), 538.4 (1.03), 542.0 (0.61)", "LAK, whole hole": "533.9 (0.93), 536.4 (0.81), 542.1 (0.42)"}, "edge_eV": {"r²SCAN, whole hole": 531.59, "r²SCAN, half a hole": 531.81, "LAK, whole hole": 531.62}, "mean_energy_eV": {"r²SCAN, whole hole": 538.36, "r²SCAN, half a hole": 538.79, "LAK, whole hole": 538.28}}, {"O": "atom 156", "neighbours_(and_how_many_O_each_metal_has)": "Ga at 1.81 Å (4 O), Ga at 1.93 Å (5 O), Ga at 1.95 Å (5 O)", "initial-state_shift_in_r²SCAN_eV": -0.12, "cross-section_in_Mb_at_every_0.5_eV_from_528_eV": {"r²SCAN, whole hole": "0.00 0.00 0.00 0.00 0.00 0.00 0.00 0.01 0.05 0.15 0.34 0.63 0.99 1.20 1.13 1.03 0.88 0.76 0.76 0.87 0.94 0.81 0.64 0.55 0.54 0.59 0.61 0.55 0.49 0.45 0.43 0.43 0.41 0.41 0.40 0.37 0.38 0.41 0.41 0.39 0.36"}, "peaks_in_eV_(and_Mb)": {"r²SCAN, whole hole": "534.5 (1.21), 537.9 (0.94), 540.8 (0.62), 546.7 (0.41)", "r²SCAN, half a hole": "535.5 (1.21), 537.9 (1.13), 540.6 (0.85), 546.5 (0.50)", "LAK, whole hole": "534.6 (1.17), 537.9 (0.92), 540.9 (0.58), 546.6 (0.40)"}, "edge_eV": {"r²SCAN, whole hole": 532.8, "r²SCAN, half a hole": 533.01, "LAK, whole hole": 532.77}, "mean_energy_eV": {"r²SCAN, whole hole": 539.0, "r²SCAN, half a hole": 539.46, "LAK, whole hole": 538.98}}], "mean_spectrum_of_those_atoms": {"cross-section_in_Mb_at_every_0.5_eV_from_528_eV": {"r²SCAN, whole hole": "0.00 0.00 0.00 0.00 0.00 0.00 0.02 0.04 0.10 0.20 0.37 0.63 0.91 1.09 1.08 0.99 0.91 0.90 0.89 0.84 0.80 0.72 0.67 0.65 0.61 0.57 0.53 0.49 0.45 0.42 0.42 0.42 0.39 0.36 0.34 0.34 0.35 0.36 0.37 0.38 0.37", "r²SCAN, half a hole": "0.00 0.00 0.00 0.00 0.00 0.01 0.02 0.04 0.09 0.18 0.30 0.47 0.68 0.86 0.97 1.02 1.03 1.03 1.02 1.03 1.02 0.95 0.90 0.86 0.81 0.74 0.69 0.63 0.59 0.56 0.56 0.54 0.49 0.44 0.42 0.41 0.41 0.42 0.43 0.43 0.41", "LAK, whole hole": "0.00 0.00 0.00 0.00 0.00 0.00 0.02 0.05 0.11 0.22 0.39 0.64 0.91 1.06 1.04 0.96 0.90 0.90 0.87 0.80 0.75 0.69 0.64 0.62 0.58 0.54 0.51 0.46 0.43 0.41 0.41 0.41 0.38 0.35 0.33 0.34 0.34 0.35 0.36 0.37 0.37"}, "peaks_in_eV_(and_Mb)": {"r²SCAN, whole hole": "534.7 (1.11)", "r²SCAN, half a hole": "537.6 (1.03)", "LAK, whole hole": "534.6 (1.07)"}, "edge_eV": {"r²SCAN, whole hole": 532.69, "r²SCAN, half a hole": 532.8, "LAK, whole hole": 532.62}, "mean_energy_eV": {"r²SCAN, whole hole": 538.85, "r²SCAN, half a hole": 539.32, "LAK, whole hole": 538.81}}, "run_times": ["r²SCAN ground state, with core levels and field gradients, in VASP (174 atoms): 493 s on 16 vCPUs (Intel Xeon).", "r²SCAN single point with a core hole, and its absorption at that density, in VASP, 8 runs (174 atoms): 1,268 to 2,622 s each on 16 vCPUs (AMD EPYC, Intel Xeon).", "r²SCAN single point with half a core hole, and its absorption at that density, in VASP, 8 runs (174 atoms): 1,782 to 2,573 s each on 16 vCPUs (AMD EPYC, Intel Xeon).", "LAK single point with a core hole, and its absorption at that density, in VASP, 8 runs (174 atoms): 1,407 to 2,965 s each on 16 vCPUs (AMD EPYC, Intel Xeon).", "LAK ground state, with core levels and field gradients, in VASP (174 atoms): 748 s on 16 vCPUs (AMD EPYC)."]}